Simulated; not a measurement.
{"formula": "LaMn3Rh4O12", "space_group": "Im-3", "property": "band gap and magnetic moments under pressure", "method": {"name": "r²SCAN+U (U = 1.7 eV on Mn), from cells of slightly less and more volume with the shape and atoms relaxed, at 0 K", "program": "dft", "known_error": "In our tests of r²SCAN on nine mostly stiff crystals without moments, the gap's dE/d ln V was on average 1.0 eV from the measured one and its dE/dP 7 meV per GPa, though a soft crystal's error per GPa can be many times that, and those tests say nothing of a magnet's slopes."}, "notes": ["The remaining notes are on the crystal's structure and ground state.", "In our tests on oxides, the gap in r²SCAN with a U missed measured ones by 0.5 eV on average, and was about as often too wide as too narrow.", "r²SCAN+U can choose the wrong magnetic order, or give one to a crystal that really has none."], "caution": "Some of these results are doubtful; see the notes after them.", "structure": {"cell": {"a": 7.531}, "sites": [["La", "2a", 0, 0, 0], ["Mn", "6b", 0, 0.5, 0.5], ["Rh", "8c", 0.25, 0.25, 0.25], ["O", "24g", 0, 0.1722, 0.3127]], "relaxed_in": "r²SCAN+U (U = 1.7 eV on Mn)", "starting_structure": "a calculated one from the Open Quantum Materials Database"}, "values": {"gap_slope_with_pressure_meV_per_GPa": 13.0, "gap_slope_with_log_volume_eV": -2.93, "least_direct_gap_slope_with_log_volume_eV": -2.8, "log_moment_slope_with_log_volume": 0.35, "hydrostatic_bulk_modulus_GPa": 226}, "ground_state": {"method": "r²SCAN+U", "program": "dft", "energy_above_hull_meV_per_atom": 0, "band_gap_eV": 0.83, "magnetic_order": "antiferromagnetic"}, "notes_on_the_results": {"notes": ["With 2% less and more volume (steps of 0.02 in ln V), and the shape and atoms relaxed, in the same magnetic order, the pressure changes by +4.74 and −4.32 GPa, which is a bulk modulus of 226 GPa.", "The r²SCAN+U gap changes by +58 meV when squeezed and by −59 meV when stretched, so dE/d ln V is −2.93 eV and dE/dP is 13.0 meV per GPa.", "The least direct gap changes by +57 meV when squeezed and by −55 meV when stretched, so its dE/d ln V is −2.80 eV and its dE/dP is 12.4 meV per GPa.", "The integral of the spin density's size, which is 0.64 μB per atom, changes by −0.69% when squeezed and by +0.71% when stretched, so d ln m/d ln V is 0.35.", "Its elastic constants didn't settle whether the structure is mechanically stable, and these results are for it with its symmetry kept."]}, "run_times": {"this_property": ["r²SCAN+U relaxation in a fixed cell, 3 runs (40 atoms, 5×5×5 k-mesh, spin-polarised): from 39 s (3 steps) to 48 s (4 steps) on 16 vCPUs (AMD EPYC), summing to 2.1 min.", "r²SCAN+U single point with band energies, 3 runs (40 atoms, 5×5×5 k-mesh, bands at 19 k-points, spin-polarised): 20 to 28 s each on 16 vCPUs (AMD EPYC), summing to 73 s.", "Together these used 53 vCPU-minutes."]}}